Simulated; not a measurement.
{"formula": "Sr2N2Br", "space_group": "C2/c", "property": "relaxed structure and formation energy", "method": {"name": "r²SCAN", "program": "dft", "known_error": "On compounds other than oxides and halides in our tests, it missed measured formation enthalpies by 0.06 eV per atom and volumes by 1.6% on average. Its competing phases and elements may have used any of our builds. Put on one zero, their energies agreed within 0.13 meV per atom in nine of ten, but about one magnetic run in fifty ended in another state."}, "notes": ["A learned potential took the relaxation's first steps, and DFT finished it. No distortion of lower symmetry was looked for, except any that an order of spins or orbitals brings, so the crystal may be unstable against one.", "The hull is built from a list of measured and predicted phases of these elements, in the same method. Most of those were relaxed by a learned potential and then loosely by DFT, which in a few left the potential's cell as it was.", "Our list of phases has no other structure of this formula, so none was compared.", "Its gap is called direct or indirect in the zone of the magnetic cell, which is twice as large as the crystal's primitive cell and folds its bands.", "r²SCAN can choose the wrong magnetic order, or give one to a crystal that really has none."], "caution": "Some of these results are doubtful; see the notes after them.", "structure": {"cell": {"a": 15.155, "b": 4.166, "c": 6.89, "beta": 102.01}, "sites": [["Sr", "8f", 0.1528, 0.2054, 0.16], ["N", "8f", 0.2234, 0.3592, 0.5272], ["Br", "4e", 0, 0.7311, 0.25]], "relaxed_in": "r²SCAN", "before_relaxation": {"source": "a calculated one from the Alexandria database", "space_group": "C2/c", "cell": {"a": 15.221, "b": 4.208, "c": 6.922, "beta": 101.45}, "sites": [["Sr", "8f", 0.1537, 0.1998, 0.1529], ["N", "8f", 0.2254, 0.3657, 0.5256], ["Br", "4e", 0, 0.7327, 0.25]]}}, "values": {"formation_energy_eV_per_atom": -1.262, "energy_above_hull_meV_per_atom": 3, "cohesive_energy_eV_per_atom": 4.16, "band_gap_eV": 0.18, "gap_is_direct": false, "least_direct_gap_eV": 0.38, "density_g_per_cm3": 4.42, "volume_Å3_per_atom": 21.27, "magnetic_order": "antiferromagnetic", "kind_of_order_is_decided_in_this_method": true, "net_moment_μB_per_formula_unit": 0.0, "dimensions_of_bonding": 3, "is_polar": false, "nearest_neighbours_Å": {"N–N": 1.32, "Sr–N": 2.38, "Sr–Br": 3.2}, "neighbours": {"Sr": "5 N at 2.38 to 2.88 Å and 3 Br (1 at 3.20, 1 at 3.27 and 1 at 3.34 Å)", "N": "1 N at 1.32 Å and 5 Sr at 2.38 to 2.88 Å", "Br": "6 Sr (2 at 3.20, 2 at 3.27 and 2 at 3.34 Å)"}, "shortest_distances_of_other_pairs_Å": {"Sr–Sr": 3.61}, "lowest_mixture_of_other_formulas": [{"formula": "SrN2", "space_group": "I4/mmm", "share_of_atoms": 0.45, "formation_energy_eV_per_atom": -0.654, "structure_is_from": "the Materials Project"}, {"formula": "Sr2NBr", "space_group": "R-3m", "share_of_atoms": 0.4, "formation_energy_eV_per_atom": -1.519, "structure_is_from": "the Materials Project"}, {"formula": "SrBr2", "space_group": "Pnma", "share_of_atoms": 0.15, "formation_energy_eV_per_atom": -2.42, "structure_is_from": "the Materials Project"}], "energy_above_that_mixture_meV_per_atom": 3}, "notes_on_the_results": {"notes": ["Through its 5 N and 3 Br, Sr shares faces with 4 Sr, edges with 10 Sr, and corners with 3 Sr.", "The formation energy is relative to fcc Sr (ferromagnetic in r²SCAN, unlike the real metal; the moments lower that metal by about 8 meV per Sr atom), N₂ molecules and solid Br₂.", "The relaxed crystal is itself among the listed phases, one from Alexandria.", "In its magnetic order, a distortion shifts atoms by up to 0.01 Å, which is averaged out in the structure that is given.", "In r²SCAN, a gap as narrow as this crystal's is often half the real one, or less."]}, "run_times": {"relaxation_and_ground_state": ["The learned potential PET-MAD, first guess at the structure, which DFT may not use (10 atoms): 16 s on 4 vCPUs (AMD EPYC).", "r²SCAN single point, 10 runs: from 12 s (10 atoms, 160 k-points, light settings) to 44 s (20 atoms, 80 k-points, spin-polarised, light settings) on 4 vCPUs, summing to 4.7 min.", "r²SCAN single point, 3 runs (20 atoms, spin-polarised, light settings): from 3 s (96 k-points) to 4 s (98 k-points) on one H100 GPU, summing to 11 s.", "r²SCAN single point, 2 runs (spin-polarised): 19 s (10 atoms, 560 k-points) and 26 s (20 atoms, 98 k-points, light settings) on 16 vCPUs.", "r²SCAN relaxation, 2 runs (spin-polarised): 4 s (10 atoms, 200 k-points, 6 steps) and 4 s (20 atoms, 48 k-points, 3 steps) on one H100 GPU.", "r²SCAN relaxation, 2 runs (20 atoms, spin-polarised): 60 s (96 k-points, 6 steps) and 70 s (280 k-points, 2 steps) on 16 vCPUs.", "r²SCAN single point with band energies, 2 runs (20 atoms, 280 k-points, spin-polarised): 1.7 min (bands at 67 k-points) and 1.9 min (bands at 190 k-points) on 16 vCPUs (AMD EPYC).", "r²SCAN single point with band energies (20 atoms, 280 k-points, bands at 30 k-points, spin-polarised): 6 s on one H100 GPU.", "Together these used 2.1 vCPU-hours and 25 s of an H100."]}}